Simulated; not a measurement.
{"formula": "TaSiAs", "space_group": "P4/nmm", "property": "surface energy and work function", "of": {"face": "(1 0 1)", "termination": "As, with Si at 0.36 Å beneath it as cut"}, "method": {"name": "r²SCAN on a slab", "program": "dft", "known_error": "In our r²SCAN tests, work functions were 0.2 eV too low on average and up to 0.7 (37 faces of 16 crystals), and five elements' mean surface energies within 21% of measurement; compounds' are untested."}, "notes": ["The surface stress is rough: in our test on one face of a metal, it went from 0.8 to 1.9 N/m with the mesh and the thickness.", "The cut breaks 13.3 Ta–As (2.69 Å), 6.6 Si–Si (2.48 Å), 6.6 Ta–Si (2.66 Å) and 6.6 Ta–Ta (3.50 Å) bonds per nm², besides 6.6 As–As (3.05 Å) contacts, for the two new faces together.", "The slab is bare and stoichiometric. A learned potential (PET-OMat) chose its cut and starting positions, from which r²SCAN relaxed it. A reconstruction may have been missed, and no other thickness was tried.", "The values leave out spin–orbit coupling."], "structure": {"origin_choice": 2, "cell": {"a": 3.502, "c": 7.869}, "sites": [["Ta", "2c", 0.25, 0.25, 0.2546], ["Si", "2a", 0.75, 0.25, 0], ["As", "2c", 0.25, 0.25, 0.6126]], "relaxed_in": "r²SCAN", "starting_structure": "a measured one from the Crystallography Open Database", "slab": {"atoms": 30, "thickness_A": 16.0, "surface_cell": {"a": 3.5, "b": 8.61, "gamma": 90.0}}}, "values": {"surface_energy_J_per_m2": 1.93, "work_function_eV": 5.03, "tensile_surface_stress_averaged_over_directions_N_per_m": 2.4, "outer_atoms_move_out_from_slab_middle_A": {"As": -0.09}}, "ground_state": {"method": "r²SCAN", "program": "dft", "energy_above_hull_meV_per_atom": 0, "magnetic_order": "none"}, "run_times": {"this_property": ["The learned potential PET-OMat, first guess at the structure, which DFT may not use (6 atoms): 10 s on 4 vCPUs (Intel Xeon).", "The learned potential PET-OMat, screening and relaxations of candidate slabs, 3 runs (at most 112 atoms): from 28 s (1 face) to 74 s (12 faces) on 16 vCPUs, summing to 2.4 min.", "r²SCAN relaxation in a fixed cell (12 atoms, 121 k-points, cell with vacuum, 4 steps): 19 s on 4 vCPUs (Intel Xeon 6975P-C).", "r²SCAN relaxation in a fixed cell, 3 runs (cell with vacuum): from 34 s (24 atoms, 55 k-points, 5 steps) to 93 s (48 atoms, 33 k-points, 6 steps) on 16 vCPUs (AMD EPYC), summing to 2.7 min.", "r²SCAN single point, 4 runs: from 11 s (6 atoms, 2,304 k-points) to 41 s (6 atoms, 2,352 k-points) on 4 vCPUs, summing to 1.8 min.", "r²SCAN single point, 4 runs: from 16 s (12 atoms, 1,216 k-points) to 2.2 min (48 atoms, 64 k-points, cell with vacuum) on 16 vCPUs (AMD EPYC), summing to 3.6 min.", "Together these used 2.5 vCPU-hours.", "These runs were for 4 cuts of its faces together."]}}